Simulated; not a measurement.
{"formula": "RbBiMnF6", "space_group": "P312", "property": "refractive index and optical absorption", "method": {"name": "r²SCAN+U by independent particles, moved to HSE06's gap, without excitons, local fields, phonons or spin–orbit coupling", "program": "dft", "known_error": "We have no test on magnets, and in our tests on 54 other crystals with direct gaps over 1.2 eV, it missed the refractive index measured below the gap by 3% on average."}, "notes": ["In a magnet one shift for all transitions is crude, and those within an ion's own shell, which colour many such crystals, are missing. If p, d or f levels of Bi form a band edge, spin–orbit coupling mixes them, which can brighten a weak or forbidden transition, though not one that parity forbids, and can shrink the spread between polarisations.", "Spin–orbit coupling, which is left out, narrows the band gap by an estimated 0.53 eV, and may move the onsets by as much.", "The onsets share the error of HSE06's gap. In our tests on 44 magnetic insulators of 3d metals, HSE06 missed the measured gap, mostly an edge of absorption, by 0.7 eV on average, and was usually too wide.", "The remaining notes are on the crystal's structure and ground state.", "In our tests on five chlorides and bromides, the gap in r²SCAN with a U was up to 1.5 eV too narrow. We have tested no fluoride, whose gap may be several eV too narrow.", "With spin–orbit coupling a gap in r²SCAN+U is usually too narrow, so it needn't be nearer the real one than the gap without.", "r²SCAN+U can choose the wrong magnetic order, or give one to a crystal that really has none."], "caution": "The crystal's structure or ground state is in some doubt; see the notes after the results.", "values": {"refractive_index_at_long_wavelengths": 1.51, "electronic_permittivity": 2.29, "refractive_index_at_589_nm": 1.53, "refractive_index_at_589_nm_by_polarisation": {"across c": 1.55, "along c": 1.5}, "birefringence_at_long_wavelengths": 0.046, "birefringence_at_589_nm": 0.049, "abbe_number": 40, "onset_of_direct_absorption_at_1_per_μm_eV": 4.8, "onset_above_band_gap_eV": 0.08, "onset_of_direct_absorption_at_10_per_μm_eV": 6.32, "direct_absorption_at_589_nm_per_μm": 0, "efficiency_of_an_ideal_solar_cell_0.5_μm_thick_by_direct_absorption_percent": 0.0}, "structure": {"cell": {"a": 5.976, "c": 5.786}, "sites": [["Rb", "1a", 0, 0, 0], ["Bi", "1d", "1/3", "2/3", 0.5], ["Mn", "1f", "2/3", "1/3", 0.5], ["F", "6l", 0.3867, 0.0172, 0.3002]], "relaxed_in": "r²SCAN+U (U = 1.7 eV on Mn)", "starting_structure": "a calculated one from the Alexandria database"}, "ground_state": {"method": "r²SCAN+U", "program": "dft", "energy_above_hull_meV_per_atom": 90, "magnetic_order": "ferromagnetic", "kind_of_order_is_decided_in_this_method": false}, "notes_on_the_results": {"notes": ["Every transition is moved up by 0.98 eV, which makes the least direct gap 4.76 eV, as in HSE06. The band gap in HSE06 is 4.72 eV, and without phonons nothing is absorbed between the two.", "The transition across r²SCAN+U's least direct gap, at A, is weak: its Kane energy 2|p|²/m is 0.82 eV, as a mean over polarisations (1.2 across c and 0.00 along c). That is summed over the 2 transitions within about 0.03 eV of the lowest. The first transition at that point whose mean Kane energy is 1 eV or more lies 1.54 eV higher.", "Some polarisation reaches 1 per μm at 4.78 eV, and at 5.55 eV all of them do, a spread of 0.77 eV. By axis, it is first reached at 4.78 eV across c and 5.55 eV along c.", "Up to 12 eV, the mean ε₂, smoothed by 0.1 eV, has peaks of 0.46 at 5.4 eV, 2.0 at 7.4 eV, 2.3 at 9.7 eV and 0.91 at 11.2 eV.", "The remaining notes are on the crystal's structure and ground state.", "The magnetic order is undecided, since the lowest states are too close to rank with confidence.", "The gap depends on the order: in r²SCAN+U and on the same k-points, another state, with opposed spins and no net moment, has a gap that is 0.06 eV wider."]}, "run_times": {"this_property": ["HSE06 single point with band energies (9 atoms, 4×4×4 k-mesh, bands at 1 k-point, spin-polarised): 44 s on 16 vCPUs (Intel Xeon).", "r²SCAN+U single point with independent-particle optics (9 atoms, 384 k-points, 83 bands, k·p interpolation between the k-points, spin-polarised): 2.9 min on 4 vCPUs (Intel Xeon).", "r²SCAN+U single point with independent-particle optics (9 atoms, 384 k-points, 1 k-point for the optics, 24 empty bands, spin-polarised): 2.2 min on 4 vCPUs (Intel Xeon).", "Together these used 32 vCPU-minutes."]}}